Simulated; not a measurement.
{"formula": "K2CaThSe4", "space_group": "P2/m", "property": "spin–orbit splittings at the band edges", "method": {"name": "r²SCAN with spin–orbit coupling", "program": "dft", "known_error": "In our tests on 11 semiconductors with no atom heavier than tellurium, r²SCAN's split-off energies were typically 5% under the measured ones (in Carrier and Wei, arXiv:cond-mat/0403409), while its gaps are usually too narrow, and its spin splittings have had only one test against measurement (Sakano et al., arXiv:1205.3005)."}, "notes": ["The bands, and so the gap, were made self-consistent with spin–orbit coupling, with no atom moved.", "The crystal has an inversion, which with time reversal keeps every level twofold, so no band's spins are split.", "The remaining notes are on the crystal's structure and ground state.", "The gap in r²SCAN+rVV10 is typically 20 to 30% too narrow, by our tests."], "structure": {"cell": {"a": 7.404, "b": 4.333, "c": 7.939, "beta": 108.2}, "sites": [["K", "1a", 0, 0, 0], ["K", "1e", 0.5, 0.5, 0], ["Ca", "1f", 0, 0.5, 0.5], ["Th", "1g", 0.5, 0, 0.5], ["Se", "2m", 0.2453, 0, 0.7101], ["Se", "2n", 0.2681, 0.5, 0.2871]], "relaxed_in": "r²SCAN+rVV10", "starting_structure": "a calculated one from the Alexandria database"}, "values": {"r²SCAN_gap_without_the_coupling_eV": 2.41, "r²SCAN_gap_with_the_coupling_eV": 2.32, "valence_top_at": "Γ", "conduction_bottom_at": "Γ", "valence_split_off_energy_eV": 0.3, "valence_spin_splitting_meV": 0, "valence_spin_splitting_coefficient_α_eV_Å": 0, "conduction_spin_splitting_meV": 0, "conduction_spin_splitting_coefficient_α_eV_Å": 0}, "ground_state": {"method": "r²SCAN+rVV10", "program": "dft", "energy_above_hull_meV_per_atom": 8, "magnetic_order": "none"}, "notes_on_the_results": {"notes": ["Without the coupling, the valence edge at Γ has three levels within 185 meV. With it, the second pair of levels there lies 116 meV lower than the first, and the third 387 meV lower. That fits one threefold level which the crystal field has split, with a split-off energy of 296 meV, though the levels' orbitals weren't examined.", "Without the coupling, the conduction edge isn't a threefold level that lies clear of the other bands, so it gets no split-off energy."]}, "run_times": {"this_property": ["r²SCAN single point, 2 runs (8 atoms): 11 s (36 k-points) and 12 s (168 k-points) on 4 vCPUs (Intel Xeon).", "r²SCAN single point with band energies, 3 runs (8 atoms, 36 k-points): from 5 s (bands at 10 k-points) to 17 s (bands at 108 k-points) on 4 vCPUs (AMD EPYC), summing to 29 s.", "r²SCAN+SOC single point with band energies (8 atoms, 36 k-points, with a search for the band edges over many further k-points): 14 s on 16 vCPUs (Intel Xeon).", "Together these used 7.2 vCPU-minutes."]}}